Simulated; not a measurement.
{"material": "amorphous Sc₀.₆Ca₀.₄O₁.₃ on 4H-SiC", "family": "amorphous insulators on GaN and silicon carbide", "design": {"channel": "4H-SiC", "host": "Sc", "guest": "Ca", "share": 0.4, "nitrogen": 0}, "what": "one periodic stack of amorphous Sc₀.₆Ca₀.₄O₁.₃ and 4H-SiC(0001), with two interfaces", "formula": "Ca17Sc26C120H24O68Si120", "method": "Quenched from the melt with the learned potential PET-MAD, and partly relaxed in r²SCAN with the channel's inner planes held. The barriers use this stack's line-up, HSE06 edges for the channel, and dielectric-dependent PBE0 edges for the vibrating glass. The channel is two mirrored halves, whose backs are capped with hydrogen and face each other across a gap.", "check_against_measurements": {"summary": "Barriers for holes were compared with 18 photoemission values from three groups, mostly of simple oxides on GaN. A change of insulator within one group's values was 0.63 eV off, against 1.03 eV for predicting no change, but among the metal oxides alone it was hardly better than predicting no change. Barriers for electrons failed the same check (1.6 eV off, no better than no change), and oxynitrides, the interface's own dipole and the other properties are unchecked.", "properties": {"barrier for holes": {"bar": "missed, with an error in a change of 0.63 eV, where 0.5 was allowed and predicting no change gives 1.03", "least_change_taken_as_resolved": "0.65 eV"}}, "failed": {"barrier for electrons": "an error in a change of 1.63 eV, against a bar of 0.50 and 1.60 for predicting no change"}}, "caveats": ["The hybrid's gaps of these glasses can miss those of real films by about 2 eV either way. Silica's is 9.9 eV against a measured 8.9 (Afanas'ev and Stesmans, 2000), and MgO's barriers on GaN are 2.3 eV for holes and 0.1 for electrons, against a measured 1.2 and 2.8 (Supardan and colleagues, 2019)."], "caution": "Some of these results are doubtful; see the notes after them.", "quench_ps": 13.8, "barriers_ev": {"electrons": -0.123, "holes": 2.64}, "r2scan_gap_at_one_k_point_ev": 2.057, "largest_force_left_ev_angstrom": 0.205, "structure_from_learned_potential": {"lattice_angstrom": [[9.228, 5.328, 0.0], [-9.228, 5.328, 0.0], [0.0, 0.0, 47.116]], "sites_fractional": [["Si", 0.0015, 0.5034, 0.5813], ["Si", 0.1651, 0.837, 0.5825], ["Si", 0.9997, 0.0038, 0.582], ["Si", 0.1674, 0.3378, 0.5816], ["Si", 0.3318, 0.6717, 0.5811], ["Si", 0.3335, 0.1719, 0.5827], ["Si", 0.4994, 0.5041, 0.5817], ["Si", 0.6661, 0.8383, 0.5808], ["Si", 0.4951, 0.0037, 0.5825], ["Si", 0.668, 0.3377, 0.5827], ["Si", 0.8314, 0.6728, 0.5813], ["Si", 0.8366, 0.172, 0.5814], ["C", 0.1664, 0.671, 0.5681], ["C", 0.331, 0.0041, 0.5687], ["C", 0.1663, 0.1707, 0.5688], ["C", 0.3328, 0.504, 0.5685], ["C", 0.4989, 0.8378, 0.5685], ["C", 0.5012, 0.3378, 0.5689], ["C", 0.6642, 0.6701, 0.5681], ["C", 0.8333, 0.0032, 0.5681], ["C", 0.6664, 0.1692, 0.5693], ["C", 0.8339, 0.5044, 0.569], ["C", 0.9998, 0.8376, 0.5685], ["C", 0.0017, 0.3374, 0.5679], ["Si", 0.1666, 0.6677, 0.5282], ["Si", 0.3328, 0.0008, 0.5286], ["Si", 0.1666, 0.1671, 0.5285], ["Si", 0.333, 0.5004, 0.5282], ["Si", 0.4997, 0.8342, 0.5283], ["Si", 0.5003, 0.334, 0.5286], ["Si", 0.666, 0.667, 0.5281], ["Si", 0.8334, 0.0004, 0.5282], ["Si", 0.6663, 0.167, 0.5287], ["Si", 0.8333, 0.5007, 0.5286], ["Si", 0.0003, 0.8342, 0.5284], ["Si", 0.0005, 0.3339, 0.5281], ["C", 0.1667, 0.5, 0.5149], ["C", 0.3333, 0.8333, 0.5149], ["C", 0.1667, 1.0, 0.5149], ["C", 0.3333, 0.3333, 0.5149], ["C", 0.5, 0.6667, 0.5149], ["C", 0.5, 0.1667, 0.5149], ["C", 0.6667, 0.5, 0.5149], ["C", 0.8333, 0.8333, 0.5149], ["C", 0.6667, 1.0, 0.5149], ["C", 0.8333, 0.3333, 0.5149], ["C", 0.0, 0.6667, 0.5149], ["C", 0.0, 0.1667, 0.5149], ["Si", 0.1667, 0.5, 0.4748], ["Si", 0.3333, 0.8333, 0.4748], ["Si", 0.1667, 1.0, 0.4748], ["Si", 0.3333, 0.3333, 0.4748], ["Si", 0.5, 0.6667, 0.4748], ["Si", 0.5, 0.1667, 0.4748], ["Si", 0.6667, 0.5, 0.4748], ["Si", 0.8333, 0.8333, 0.4748], ["Si", 0.6667, 1.0, 0.4748], ["Si", 0.8333, 0.3333, 0.4748], ["Si", 0.0, 0.6667, 0.4748], ["Si", 0.0, 0.1667, 0.4748], ["C", 0.1667, 0.6667, 0.4614], ["C", 0.3333, 0.0, 0.4614], ["C", 0.1667, 0.1667, 0.4614], ["C", 0.3333, 0.5, 0.4614], ["C", 0.5, 0.8333, 0.4614], ["C", 0.5, 0.3333, 0.4614], ["C", 0.6667, 0.6667, 0.4614], ["C", 0.8333, 0.0, 0.4614], ["C", 0.6667, 0.1667, 0.4614], ["C", 0.8333, 0.5, 0.4614], ["C", 0.0, 0.8333, 0.4614], ["C", 0.0, 0.3333, 0.4614], ["Si", 0.1667, 0.6667, 0.4213], ["Si", 0.3333, 0.0, 0.4213], ["Si", 0.1667, 0.1667, 0.4213], ["Si", 0.3333, 0.5, 0.4213], ["Si", 0.5, 0.8333, 0.4213], ["Si", 0.5, 0.3333, 0.4213], ["Si", 0.6667, 0.6667, 0.4213], ["Si", 0.8333, 0.0, 0.4213], ["Si", 0.6667, 0.1667, 0.4213], ["Si", 0.8333, 0.5, 0.4213], ["Si", 0.0, 0.8333, 0.4213], ["Si", 0.0, 0.3333, 0.4213], ["C", 1.0, 0.5, 0.4081], ["C", 0.1667, 0.8333, 0.4081], ["C", 0.0, 0.0, 0.4081], ["C", 0.1667, 0.3333, 0.4081], ["C", 0.3333, 0.6667, 0.4081], ["C", 0.3333, 0.1667, 0.4081], ["C", 0.5, 0.5, 0.4081], ["C", 0.6667, 0.8333, 0.4081], ["C", 0.5, 1.0, 0.4081], ["C", 0.6667, 0.3333, 0.4081], ["C", 0.8333, 0.6667, 0.4081], ["C", 0.8333, 0.1667, 0.4081], ["Si", 1.0, 0.5, 0.3679], ["Si", 0.1667, 0.8333, 0.3679], ["Si", 0.0, 0.0, 0.3679], ["Si", 0.1667, 0.3333, 0.3679], ["Si", 0.3333, 0.6667, 0.3679], ["Si", 0.3333, 0.1667, 0.3679], ["Si", 0.5, 0.5, 0.3679], ["Si", 0.6667, 0.8333, 0.3679], ["Si", 0.5, 1.0, 0.3679], ["Si", 0.6667, 0.3333, 0.3679], ["Si", 0.8333, 0.6667, 0.3679], ["Si", 0.8333, 0.1667, 0.3679], ["C", 0.1667, 0.6667, 0.3545], ["C", 0.3333, 0.0, 0.3545], ["C", 0.1667, 0.1667, 0.3545], ["C", 0.3333, 0.5, 0.3545], ["C", 0.5, 0.8333, 0.3545], ["C", 0.5, 0.3333, 0.3545], ["C", 0.6667, 0.6667, 0.3545], ["C", 0.8333, 0.0, 0.3545], ["C", 0.6667, 0.1667, 0.3545], ["C", 0.8333, 0.5, 0.3545], ["C", 0.0, 0.8333, 0.3545], ["C", 0.0, 0.3333, 0.3545], ["H", 0.1667, 0.6667, 0.3318], ["H", 0.3333, 0.0, 0.3318], ["H", 0.1667, 0.1667, 0.3318], ["H", 0.3333, 0.5, 0.3318], ["H", 0.5, 0.8333, 0.3318], ["H", 0.5, 0.3333, 0.3318], ["H", 0.6667, 0.6667, 0.3318], ["H", 0.8333, 0.0, 0.3318], ["H", 0.6667, 0.1667, 0.3318], ["H", 0.8333, 0.5, 0.3318], ["H", 0.0, 0.8333, 0.3318], ["H", 0.0, 0.3333, 0.3318], ["Si", 0.9987, 0.4947, 0.9982], ["Si", 0.1662, 0.8344, 0.9983], ["Si", 0.9998, 0.0002, 0.9997], ["Si", 0.1648, 0.3325, 0.0002], ["Si", 0.3365, 0.6671, 0.9968], ["Si", 0.3313, 0.1681, 0.9996], ["Si", 0.4995, 0.4979, 0.9992], ["Si", 0.6666, 0.8322, 0.0004], ["Si", 0.502, 0.0003, 0.9992], ["Si", 0.666, 0.3321, 0.9985], ["Si", 0.8339, 0.6684, 0.0019], ["Si", 0.835, 0.1663, 0.0015], ["C", 0.1674, 0.6663, 0.0109], ["C", 0.3338, 0.0002, 0.0119], ["C", 0.1656, 0.1666, 0.0135], ["C", 0.3336, 0.5004, 0.0123], ["C", 0.4993, 0.8329, 0.0127], ["C", 0.5, 0.3327, 0.0129], ["C", 0.6646, 0.6649, 0.0135], ["C", 0.833, 0.9982, 0.0137], ["C", 0.6667, 0.1667, 0.013], ["C", 0.8336, 0.4989, 0.0126], ["C", 0.0021, 0.8345, 0.0136], ["C", 0.0001, 0.333, 0.014], ["Si", 0.167, 0.6666, 0.0522], ["Si", 0.3333, 0.9998, 0.0528], ["Si", 0.1665, 0.1667, 0.0534], ["Si", 0.3335, 0.5005, 0.0528], ["Si", 0.4993, 0.833, 0.053], ["Si", 0.5001, 0.3334, 0.053], ["Si", 0.6657, 0.6662, 0.0536], ["Si", 0.8333, 0.9996, 0.0536], ["Si", 0.6663, 0.1668, 0.0532], ["Si", 0.8335, 0.4995, 0.053], ["Si", 0.001, 0.8337, 0.0535], ["Si", 0.0003, 0.3336, 0.0536], ["C", 0.1667, 0.5, 0.0667], ["C", 0.3333, 0.8333, 0.0667], ["C", 0.1667, 1.0, 0.0667], ["C", 0.3333, 0.3333, 0.0667], ["C", 0.5, 0.6667, 0.0667], ["C", 0.5, 0.1667, 0.0667], ["C", 0.6667, 0.5, 0.0667], ["C", 0.8333, 0.8333, 0.0667], ["C", 0.6667, 1.0, 0.0667], ["C", 0.8333, 0.3333, 0.0667], ["C", 0.0, 0.6667, 0.0667], ["C", 0.0, 0.1667, 0.0667], ["Si", 0.1667, 0.5, 0.1069], ["Si", 0.3333, 0.8333, 0.1069], ["Si", 0.1667, 1.0, 0.1069], ["Si", 0.3333, 0.3333, 0.1069], ["Si", 0.5, 0.6667, 0.1069], ["Si", 0.5, 0.1667, 0.1069], ["Si", 0.6667, 0.5, 0.1069], ["Si", 0.8333, 0.8333, 0.1069], ["Si", 0.6667, 1.0, 0.1069], ["Si", 0.8333, 0.3333, 0.1069], ["Si", 0.0, 0.6667, 0.1069], ["Si", 0.0, 0.1667, 0.1069], ["C", 0.1667, 0.6667, 0.1203], ["C", 0.3333, 0.0, 0.1203], ["C", 0.1667, 0.1667, 0.1203], ["C", 0.3333, 0.5, 0.1203], ["C", 0.5, 0.8333, 0.1203], ["C", 0.5, 0.3333, 0.1203], ["C", 0.6667, 0.6667, 0.1203], ["C", 0.8333, 0.0, 0.1203], ["C", 0.6667, 0.1667, 0.1203], ["C", 0.8333, 0.5, 0.1203], ["C", 0.0, 0.8333, 0.1203], ["C", 0.0, 0.3333, 0.1203], ["Si", 0.1667, 0.6667, 0.1603], ["Si", 0.3333, 0.0, 0.1603], ["Si", 0.1667, 0.1667, 0.1603], ["Si", 0.3333, 0.5, 0.1603], ["Si", 0.5, 0.8333, 0.1603], ["Si", 0.5, 0.3333, 0.1603], ["Si", 0.6667, 0.6667, 0.1603], ["Si", 0.8333, 0.0, 0.1603], ["Si", 0.6667, 0.1667, 0.1603], ["Si", 0.8333, 0.5, 0.1603], ["Si", 0.0, 0.8333, 0.1603], ["Si", 0.0, 0.3333, 0.1603], ["C", 1.0, 0.5, 0.1736], ["C", 0.1667, 0.8333, 0.1736], ["C", 0.0, 0.0, 0.1736], ["C", 0.1667, 0.3333, 0.1736], ["C", 0.3333, 0.6667, 0.1736], ["C", 0.3333, 0.1667, 0.1736], ["C", 0.5, 0.5, 0.1736], ["C", 0.6667, 0.8333, 0.1736], ["C", 0.5, 1.0, 0.1736], ["C", 0.6667, 0.3333, 0.1736], ["C", 0.8333, 0.6667, 0.1736], ["C", 0.8333, 0.1667, 0.1736], ["Si", 1.0, 0.5, 0.2138], ["Si", 0.1667, 0.8333, 0.2138], ["Si", 0.0, 0.0, 0.2138], ["Si", 0.1667, 0.3333, 0.2138], ["Si", 0.3333, 0.6667, 0.2138], ["Si", 0.3333, 0.1667, 0.2138], ["Si", 0.5, 0.5, 0.2138], ["Si", 0.6667, 0.8333, 0.2138], ["Si", 0.5, 1.0, 0.2138], ["Si", 0.6667, 0.3333, 0.2138], ["Si", 0.8333, 0.6667, 0.2138], ["Si", 0.8333, 0.1667, 0.2138], ["C", 0.1667, 0.6667, 0.2271], ["C", 0.3333, 0.0, 0.2271], ["C", 0.1667, 0.1667, 0.2271], ["C", 0.3333, 0.5, 0.2271], ["C", 0.5, 0.8333, 0.2271], ["C", 0.5, 0.3333, 0.2271], ["C", 0.6667, 0.6667, 0.2271], ["C", 0.8333, 0.0, 0.2271], ["C", 0.6667, 0.1667, 0.2271], ["C", 0.8333, 0.5, 0.2271], ["C", 0.0, 0.8333, 0.2271], ["C", 0.0, 0.3333, 0.2271], ["H", 0.1667, 0.6667, 0.2499], ["H", 0.3333, 0.0, 0.2499], ["H", 0.1667, 0.1667, 0.2499], ["H", 0.3333, 0.5, 0.2499], ["H", 0.5, 0.8333, 0.2499], ["H", 0.5, 0.3333, 0.2499], ["H", 0.6667, 0.6667, 0.2499], ["H", 0.8333, 0.0, 0.2499], ["H", 0.6667, 0.1667, 0.2499], ["H", 0.8333, 0.5, 0.2499], ["H", 0.0, 0.8333, 0.2499], ["H", 0.0, 0.3333, 0.2499], ["O", 0.3074, 0.3078, 0.7279], ["O", 0.3651, 0.4983, 0.9121], ["Ca", 0.723, 0.7549, 0.7691], ["Ca", 0.6699, 0.0346, 0.6434], ["O", 0.9277, 0.0116, 0.7901], ["Ca", 0.9036, 0.436, 0.8763], ["O", 0.1586, 0.3275, 0.9653], ["Sc", 0.1894, 0.3702, 0.7013], ["O", 0.1705, 0.2036, 0.673], ["O", 0.2265, 0.8889, 0.8985], ["Sc", 0.0052, 0.1763, 0.6428], ["Sc", 0.1656, 0.5234, 0.6439], ["O", 0.2444, 0.7136, 0.8263], ["O", 0.8543, 0.1774, 0.6158], ["O", 0.8162, 0.1429, 0.9108], ["O", 0.9964, 0.4747, 0.9638], ["O", 0.6644, 0.8389, 0.6163], ["O", 0.6875, 0.1926, 0.6801], ["O", 0.6512, 0.7058, 0.6692], ["Sc", 0.9536, 0.8998, 0.8214], ["O", 0.1332, 0.6561, 0.7687], ["O", 0.8331, 0.6798, 0.967], ["O", 0.642, 0.5859, 0.9123], ["O", 0.0132, 0.5039, 0.6158], ["O", 0.2639, 0.5446, 0.7326], ["Ca", 0.9603, 0.6408, 0.6439], ["O", 0.4564, 0.6378, 0.7821], ["Ca", 0.0974, 0.7907, 0.7082], ["Ca", 0.2864, 0.5159, 0.8209], ["Sc", 0.6794, 0.0052, 0.9432], ["O", 0.1233, 0.2335, 0.9102], ["O", 0.3259, 0.1754, 0.965], ["O", 0.4897, 0.5099, 0.617], ["Ca", 0.17, 0.0718, 0.8854], ["O", 0.6065, 0.4798, 0.7755], ["O", 0.5815, 0.6118, 0.7263], ["O", 0.4632, 0.3134, 0.6738], ["Sc", 0.8036, 0.9682, 0.8903], ["Sc", 0.4455, 0.4787, 0.7541], ["Sc", 0.52, 0.6632, 0.9354], ["O", 0.0305, 0.3564, 0.6697], ["Sc", 0.7407, 0.6321, 0.6974], ["Sc", 0.0663, 0.4446, 0.7543], ["O", 0.9328, 0.796, 0.6754], ["Ca", 0.944, 0.2415, 0.8121], ["Ca", 0.3721, 0.0458, 0.9345], ["O", 0.9918, 0.0079, 0.617], ["O", 0.6735, 0.3406, 0.6172], ["Ca", 0.1507, 0.6541, 0.9346], ["Sc", 0.0434, 0.6323, 0.8094], ["Ca", 0.8376, 0.5532, 0.7592], ["Sc", 0.1894, 0.4008, 0.8837], ["Sc", 0.2898, 0.1509, 0.6982], ["Sc", 0.4971, 0.4268, 0.8845], ["Sc", 0.9854, 0.8366, 0.9411], ["Sc", 0.3459, 0.3371, 0.6428], ["Ca", 0.4579, 0.6922, 0.7024], ["O", 0.1619, 0.8309, 0.6171], ["Sc", 0.992, 0.2936, 0.9367], ["O", 0.6627, 0.8315, 0.9654], ["Ca", 0.9327, 0.9745, 0.7051], ["O", 0.1385, 0.3563, 0.7842], ["O", 0.3326, 0.5139, 0.6667], ["O", 0.9303, 0.473, 0.7283], ["Sc", 0.1896, 0.8142, 0.8583], ["O", 0.8265, 0.6888, 0.6156], ["O", 0.4801, 0.9966, 0.6171], ["O", 0.675, 0.4479, 0.8638], ["O", 0.9419, 0.9101, 0.9053], ["O", 0.1357, 0.0132, 0.7243], ["O", 0.9972, 0.9923, 0.9653], ["Ca", 0.5112, 0.0074, 0.7031], ["O", 0.315, 0.9849, 0.6829], ["O", 0.067, 0.4568, 0.9073], ["O", 0.8861, 0.7063, 0.8001], ["O", 0.7953, 0.4848, 0.6784], ["O", 0.5134, 0.0051, 0.9639], ["O", 0.9886, 0.6486, 0.8518], ["O", 0.8387, 0.1627, 0.9668], ["O", 0.8519, 0.0174, 0.6652], ["O", 0.4745, 0.8572, 0.7366], ["O", 0.0057, 0.2605, 0.7251], ["O", 0.3358, 0.1877, 0.617], ["Sc", 0.6347, 0.3222, 0.6576], ["O", 0.3312, 0.6737, 0.6166], ["Ca", 0.1119, 0.1563, 0.7594], ["Sc", 0.8344, 0.8418, 0.6433], ["O", 0.9184, 0.6243, 0.9178], ["O", 0.1623, 0.8418, 0.9627], ["O", 0.8645, 0.7432, 0.731], ["O", 0.1417, 0.9578, 0.8416], ["O", 0.6659, 0.3361, 0.9639], ["Sc", 0.5001, 0.6815, 0.6412], ["Ca", 0.7019, 0.4737, 0.8177], ["Ca", 0.8327, 0.6917, 0.8802], ["O", 0.1722, 0.3431, 0.6174], ["O", 0.0559, 0.3725, 0.8493], ["O", 0.8236, 0.8953, 0.8518], ["O", 0.4997, 0.4962, 0.9639], ["O", 0.8922, 0.4284, 0.7968], ["Sc", 0.3474, 0.7205, 0.7638], ["O", 0.3547, 0.4225, 0.8561], ["Sc", 0.736, 0.5143, 0.9404], ["O", 0.6173, 0.8531, 0.9112], ["Sc", 0.8803, 0.3464, 0.6961], ["Sc", 0.3148, 0.8695, 0.6473], ["Sc", 0.3066, 0.3196, 0.9386], ["O", 0.1625, 0.6806, 0.6672], ["O", 0.3911, 0.241, 0.9069], ["O", 0.482, 0.8467, 0.6664], ["O", 0.3495, 0.6705, 0.9619]]}, "structure_after_r2scan": {"lattice_angstrom": [[9.228, 5.328, 0.0], [-9.228, 5.328, 0.0], [0.0, 0.0, 47.116]], "sites_fractional": [["Si", 0.0011, 0.4997, 0.5816], ["Si", 0.1647, 0.8333, 0.5827], ["Si", 0.9988, 0.9998, 0.5819], ["Si", 0.1665, 0.334, 0.5815], ["Si", 0.3313, 0.6681, 0.5818], ["Si", 0.3338, 0.1681, 0.5823], ["Si", 0.4987, 0.5001, 0.5817], ["Si", 0.6653, 0.8336, 0.5812], ["Si", 0.4953, 0.0003, 0.5826], ["Si", 0.6681, 0.3354, 0.5823], ["Si", 0.8316, 0.6691, 0.5813], ["Si", 0.8353, 0.1683, 0.5816], ["C", 0.1663, 0.6678, 0.5685], ["C", 0.3309, 0.0005, 0.5689], ["C", 0.166, 0.1672, 0.5689], ["C", 0.3323, 0.5012, 0.5687], ["C", 0.4986, 0.8344, 0.569], ["C", 0.5008, 0.3348, 0.5687], ["C", 0.6642, 0.6667, 0.5683], ["C", 0.8322, 0.9998, 0.5684], ["C", 0.6658, 0.1665, 0.5694], ["C", 0.8345, 0.5021, 0.5689], ["C", 0.9998, 0.8345, 0.5686], ["C", 0.0007, 0.3339, 0.5682], ["Si", 0.1667, 0.667, 0.5284], ["Si", 0.3327, 1.0, 0.5286], ["Si", 0.1664, 0.1665, 0.5285], ["Si", 0.3329, 0.5001, 0.5283], ["Si", 0.4996, 0.8335, 0.5285], ["Si", 0.5003, 0.3336, 0.5285], ["Si", 0.666, 0.6664, 0.5282], ["Si", 0.833, 0.9997, 0.5283], ["Si", 0.6662, 0.1663, 0.5288], ["Si", 0.8336, 0.5004, 0.5285], ["Si", 0.0003, 0.8337, 0.5284], ["Si", 0.0002, 0.3333, 0.5282], ["C", 0.1667, 0.5, 0.5149], ["C", 0.3333, 0.8333, 0.5149], ["C", 0.1667, 1.0, 0.5149], ["C", 0.3333, 0.3333, 0.5149], ["C", 0.5, 0.6667, 0.5149], ["C", 0.5, 0.1667, 0.5149], ["C", 0.6667, 0.5, 0.5149], ["C", 0.8333, 0.8333, 0.5149], ["C", 0.6667, 1.0, 0.5149], ["C", 0.8333, 0.3333, 0.5149], ["C", 0.0, 0.6667, 0.5149], ["C", 0.0, 0.1667, 0.5149], ["Si", 0.1667, 0.5, 0.4748], ["Si", 0.3333, 0.8333, 0.4748], ["Si", 0.1667, 1.0, 0.4748], ["Si", 0.3333, 0.3333, 0.4748], ["Si", 0.5, 0.6667, 0.4748], ["Si", 0.5, 0.1667, 0.4748], ["Si", 0.6667, 0.5, 0.4748], ["Si", 0.8333, 0.8333, 0.4748], ["Si", 0.6667, 1.0, 0.4748], ["Si", 0.8333, 0.3333, 0.4748], ["Si", 0.0, 0.6667, 0.4748], ["Si", 0.0, 0.1667, 0.4748], ["C", 0.1667, 0.6667, 0.4614], ["C", 0.3333, 0.0, 0.4614], ["C", 0.1667, 0.1667, 0.4614], ["C", 0.3333, 0.5, 0.4614], ["C", 0.5, 0.8333, 0.4614], ["C", 0.5, 0.3333, 0.4614], ["C", 0.6667, 0.6667, 0.4614], ["C", 0.8333, 0.0, 0.4614], ["C", 0.6667, 0.1667, 0.4614], ["C", 0.8333, 0.5, 0.4614], ["C", 0.0, 0.8333, 0.4614], ["C", 0.0, 0.3333, 0.4614], ["Si", 0.1667, 0.6667, 0.4213], ["Si", 0.3333, 0.0, 0.4213], ["Si", 0.1667, 0.1667, 0.4213], ["Si", 0.3333, 0.5, 0.4213], ["Si", 0.5, 0.8333, 0.4213], ["Si", 0.5, 0.3333, 0.4213], ["Si", 0.6667, 0.6667, 0.4213], ["Si", 0.8333, 0.0, 0.4213], ["Si", 0.6667, 0.1667, 0.4213], ["Si", 0.8333, 0.5, 0.4213], ["Si", 0.0, 0.8333, 0.4213], ["Si", 0.0, 0.3333, 0.4213], ["C", 1.0, 0.5, 0.4081], ["C", 0.1667, 0.8333, 0.4081], ["C", 0.0, 0.0, 0.4081], ["C", 0.1667, 0.3333, 0.4081], ["C", 0.3333, 0.6667, 0.4081], ["C", 0.3333, 0.1667, 0.4081], ["C", 0.5, 0.5, 0.4081], ["C", 0.6667, 0.8333, 0.4081], ["C", 0.5, 1.0, 0.4081], ["C", 0.6667, 0.3333, 0.4081], ["C", 0.8333, 0.6667, 0.4081], ["C", 0.8333, 0.1667, 0.4081], ["Si", 1.0, 0.5, 0.3679], ["Si", 0.1667, 0.8333, 0.3679], ["Si", 0.0, 0.0, 0.3679], ["Si", 0.1667, 0.3333, 0.3679], ["Si", 0.3333, 0.6667, 0.3679], ["Si", 0.3333, 0.1667, 0.3679], ["Si", 0.5, 0.5, 0.3679], ["Si", 0.6667, 0.8333, 0.3679], ["Si", 0.5, 1.0, 0.3679], ["Si", 0.6667, 0.3333, 0.3679], ["Si", 0.8333, 0.6667, 0.3679], ["Si", 0.8333, 0.1667, 0.3679], ["C", 0.1667, 0.6667, 0.3545], ["C", 0.3333, 0.0, 0.3545], ["C", 0.1667, 0.1667, 0.3545], ["C", 0.3333, 0.5, 0.3545], ["C", 0.5, 0.8333, 0.3545], ["C", 0.5, 0.3333, 0.3545], ["C", 0.6667, 0.6667, 0.3545], ["C", 0.8333, 0.0, 0.3545], ["C", 0.6667, 0.1667, 0.3545], ["C", 0.8333, 0.5, 0.3545], ["C", 0.0, 0.8333, 0.3545], ["C", 0.0, 0.3333, 0.3545], ["H", 0.1667, 0.6667, 0.3318], ["H", 0.3333, 0.0, 0.3318], ["H", 0.1667, 0.1667, 0.3318], ["H", 0.3333, 0.5, 0.3318], ["H", 0.5, 0.8333, 0.3318], ["H", 0.5, 0.3333, 0.3318], ["H", 0.6667, 0.6667, 0.3318], ["H", 0.8333, 0.0, 0.3318], ["H", 0.6667, 0.1667, 0.3318], ["H", 0.8333, 0.5, 0.3318], ["H", 0.0, 0.8333, 0.3318], ["H", 0.0, 0.3333, 0.3318], ["Si", 0.9987, 0.4942, 0.9983], ["Si", 0.1675, 0.8344, 0.9983], ["Si", 0.9998, 0.0, 0.9998], ["Si", 0.1666, 0.3324, 0.0006], ["Si", 0.3384, 0.6665, 0.9969], ["Si", 0.3323, 0.167, 0.9999], ["Si", 0.4994, 0.4971, 0.9998], ["Si", 0.6674, 0.8322, 0.0008], ["Si", 0.5042, 0.9997, 0.9991], ["Si", 0.6657, 0.3307, 0.999], ["Si", 0.8339, 0.6681, 0.0021], ["Si", 0.8355, 0.1657, 0.0016], ["C", 0.1681, 0.6658, 0.0105], ["C", 0.3352, 0.9996, 0.0117], ["C", 0.1663, 0.1659, 0.0135], ["C", 0.3342, 0.5001, 0.0126], ["C", 0.5002, 0.8325, 0.0128], ["C", 0.5002, 0.3318, 0.0131], ["C", 0.6652, 0.6647, 0.0136], ["C", 0.8336, 0.9982, 0.0139], ["C", 0.6676, 0.1662, 0.0131], ["C", 0.8339, 0.4988, 0.0126], ["C", 0.0027, 0.8342, 0.0134], ["C", 0.0011, 0.3327, 0.0138], ["Si", 0.167, 0.6665, 0.0522], ["Si", 0.3337, 0.9996, 0.0528], ["Si", 0.1664, 0.1665, 0.0534], ["Si", 0.3335, 0.5003, 0.053], ["Si", 0.4995, 0.833, 0.053], ["Si", 0.5, 0.3331, 0.0532], ["Si", 0.6657, 0.666, 0.0536], ["Si", 0.8334, 0.9995, 0.0536], ["Si", 0.6664, 0.1665, 0.0533], ["Si", 0.8335, 0.4994, 0.0531], ["Si", 0.0011, 0.8337, 0.0534], ["Si", 0.0003, 0.3334, 0.0536], ["C", 0.1667, 0.5, 0.0667], ["C", 0.3333, 0.8333, 0.0667], ["C", 0.1667, 1.0, 0.0667], ["C", 0.3333, 0.3333, 0.0667], ["C", 0.5, 0.6667, 0.0667], ["C", 0.5, 0.1667, 0.0667], ["C", 0.6667, 0.5, 0.0667], ["C", 0.8333, 0.8333, 0.0667], ["C", 0.6667, 1.0, 0.0667], ["C", 0.8333, 0.3333, 0.0667], ["C", 0.0, 0.6667, 0.0667], ["C", 0.0, 0.1667, 0.0667], ["Si", 0.1667, 0.5, 0.1069], ["Si", 0.3333, 0.8333, 0.1069], ["Si", 0.1667, 1.0, 0.1069], ["Si", 0.3333, 0.3333, 0.1069], ["Si", 0.5, 0.6667, 0.1069], ["Si", 0.5, 0.1667, 0.1069], ["Si", 0.6667, 0.5, 0.1069], ["Si", 0.8333, 0.8333, 0.1069], ["Si", 0.6667, 1.0, 0.1069], ["Si", 0.8333, 0.3333, 0.1069], ["Si", 0.0, 0.6667, 0.1069], ["Si", 0.0, 0.1667, 0.1069], ["C", 0.1667, 0.6667, 0.1203], ["C", 0.3333, 0.0, 0.1203], ["C", 0.1667, 0.1667, 0.1203], ["C", 0.3333, 0.5, 0.1203], ["C", 0.5, 0.8333, 0.1203], ["C", 0.5, 0.3333, 0.1203], ["C", 0.6667, 0.6667, 0.1203], ["C", 0.8333, 0.0, 0.1203], ["C", 0.6667, 0.1667, 0.1203], ["C", 0.8333, 0.5, 0.1203], ["C", 0.0, 0.8333, 0.1203], ["C", 0.0, 0.3333, 0.1203], ["Si", 0.1667, 0.6667, 0.1603], ["Si", 0.3333, 0.0, 0.1603], ["Si", 0.1667, 0.1667, 0.1603], ["Si", 0.3333, 0.5, 0.1603], ["Si", 0.5, 0.8333, 0.1603], ["Si", 0.5, 0.3333, 0.1603], ["Si", 0.6667, 0.6667, 0.1603], ["Si", 0.8333, 0.0, 0.1603], ["Si", 0.6667, 0.1667, 0.1603], ["Si", 0.8333, 0.5, 0.1603], ["Si", 0.0, 0.8333, 0.1603], ["Si", 0.0, 0.3333, 0.1603], ["C", 1.0, 0.5, 0.1736], ["C", 0.1667, 0.8333, 0.1736], ["C", 0.0, 0.0, 0.1736], ["C", 0.1667, 0.3333, 0.1736], ["C", 0.3333, 0.6667, 0.1736], ["C", 0.3333, 0.1667, 0.1736], ["C", 0.5, 0.5, 0.1736], ["C", 0.6667, 0.8333, 0.1736], ["C", 0.5, 1.0, 0.1736], ["C", 0.6667, 0.3333, 0.1736], ["C", 0.8333, 0.6667, 0.1736], ["C", 0.8333, 0.1667, 0.1736], ["Si", 1.0, 0.5, 0.2138], ["Si", 0.1667, 0.8333, 0.2138], ["Si", 0.0, 0.0, 0.2138], ["Si", 0.1667, 0.3333, 0.2138], ["Si", 0.3333, 0.6667, 0.2138], ["Si", 0.3333, 0.1667, 0.2138], ["Si", 0.5, 0.5, 0.2138], ["Si", 0.6667, 0.8333, 0.2138], ["Si", 0.5, 1.0, 0.2138], ["Si", 0.6667, 0.3333, 0.2138], ["Si", 0.8333, 0.6667, 0.2138], ["Si", 0.8333, 0.1667, 0.2138], ["C", 0.1667, 0.6667, 0.2271], ["C", 0.3333, 0.0, 0.2271], ["C", 0.1667, 0.1667, 0.2271], ["C", 0.3333, 0.5, 0.2271], ["C", 0.5, 0.8333, 0.2271], ["C", 0.5, 0.3333, 0.2271], ["C", 0.6667, 0.6667, 0.2271], ["C", 0.8333, 0.0, 0.2271], ["C", 0.6667, 0.1667, 0.2271], ["C", 0.8333, 0.5, 0.2271], ["C", 0.0, 0.8333, 0.2271], ["C", 0.0, 0.3333, 0.2271], ["H", 0.1667, 0.6667, 0.2499], ["H", 0.3333, 0.0, 0.2499], ["H", 0.1667, 0.1667, 0.2499], ["H", 0.3333, 0.5, 0.2499], ["H", 0.5, 0.8333, 0.2499], ["H", 0.5, 0.3333, 0.2499], ["H", 0.6667, 0.6667, 0.2499], ["H", 0.8333, 0.0, 0.2499], ["H", 0.6667, 0.1667, 0.2499], ["H", 0.8333, 0.5, 0.2499], ["H", 0.0, 0.8333, 0.2499], ["H", 0.0, 0.3333, 0.2499], ["O", 0.3342, 0.3012, 0.7276], ["O", 0.3818, 0.5006, 0.9116], ["Ca", 0.7742, 0.7322, 0.7666], ["Ca", 0.667, 0.0207, 0.6437], ["O", 0.9405, 0.958, 0.7843], ["Ca", 0.9117, 0.4189, 0.876], ["O", 0.164, 0.3294, 0.9655], ["Sc", 0.1899, 0.3458, 0.7006], ["O", 0.1681, 0.1805, 0.6723], ["O", 0.2654, 0.9063, 0.8931], ["Sc", 0.0015, 0.1653, 0.6418], ["Sc", 0.1625, 0.5106, 0.6443], ["O", 0.2482, 0.7169, 0.8163], ["O", 0.8505, 0.1706, 0.6163], ["O", 0.8273, 0.1522, 0.9107], ["O", 0.9926, 0.474, 0.9637], ["O", 0.6621, 0.8291, 0.6169], ["O", 0.6764, 0.1764, 0.6789], ["O", 0.6534, 0.686, 0.668], ["Sc", 0.9603, 0.8952, 0.8215], ["O", 0.0759, 0.5689, 0.7715], ["O", 0.8333, 0.6786, 0.9671], ["O", 0.6601, 0.584, 0.9146], ["O", 0.0128, 0.4975, 0.6163], ["O", 0.2336, 0.5013, 0.7299], ["Ca", 0.963, 0.6362, 0.6439], ["O", 0.4041, 0.5922, 0.7804], ["Ca", 0.1172, 0.7842, 0.7092], ["Ca", 0.2728, 0.4711, 0.8198], ["Sc", 0.6862, 0.0044, 0.9428], ["O", 0.1317, 0.2306, 0.9103], ["O", 0.3273, 0.1722, 0.9652], ["O", 0.4871, 0.5014, 0.617], ["Ca", 0.191, 0.0769, 0.8831], ["O", 0.6105, 0.4702, 0.775], ["O", 0.6017, 0.6402, 0.7277], ["O", 0.4646, 0.3109, 0.6729], ["Sc", 0.836, 0.9904, 0.8903], ["Sc", 0.4592, 0.4808, 0.7526], ["Sc", 0.5371, 0.6638, 0.936], ["O", 0.0282, 0.3403, 0.6713], ["Sc", 0.7506, 0.6246, 0.6978], ["Sc", 0.0555, 0.3771, 0.7536], ["O", 0.9323, 0.7871, 0.6771], ["Ca", 0.9282, 0.2064, 0.8196], ["Ca", 0.3798, 0.0468, 0.9347], ["O", 0.9903, 0.0003, 0.617], ["O", 0.6758, 0.3404, 0.6167], ["Ca", 0.1598, 0.6541, 0.9353], ["Sc", 0.0174, 0.5916, 0.8138], ["Ca", 0.8264, 0.4802, 0.7614], ["Sc", 0.2037, 0.4004, 0.885], ["Sc", 0.3022, 0.1422, 0.6969], ["Sc", 0.5112, 0.427, 0.8868], ["Sc", 0.9874, 0.8383, 0.9419], ["Sc", 0.3429, 0.3272, 0.6418], ["Ca", 0.427, 0.6735, 0.7052], ["O", 0.1613, 0.8244, 0.6174], ["Sc", 0.9993, 0.2962, 0.9378], ["O", 0.6659, 0.8323, 0.9657], ["Ca", 0.96, 0.9926, 0.7028], ["O", 0.1086, 0.2998, 0.7875], ["O", 0.3296, 0.5002, 0.6671], ["O", 0.8661, 0.3409, 0.7345], ["Sc", 0.216, 0.8211, 0.8545], ["O", 0.8285, 0.6821, 0.6158], ["O", 0.4818, 0.9917, 0.6175], ["O", 0.6925, 0.4488, 0.867], ["O", 0.9616, 0.9098, 0.9027], ["O", 0.1506, 0.9989, 0.7236], ["O", 0.9959, 0.9933, 0.9653], ["Ca", 0.508, 0.9889, 0.7051], ["O", 0.3295, 0.9807, 0.6813], ["O", 0.0801, 0.4567, 0.908], ["O", 0.877, 0.6794, 0.8082], ["O", 0.7944, 0.4697, 0.6787], ["O", 0.5188, 0.0026, 0.9636], ["O", 0.025, 0.6445, 0.8563], ["O", 0.8405, 0.1611, 0.9667], ["O", 0.8496, 0.0078, 0.6651], ["O", 0.3776, 0.8191, 0.7373], ["O", 0.0301, 0.2065, 0.7268], ["O", 0.3377, 0.1802, 0.6168], ["Sc", 0.627, 0.3081, 0.656], ["O", 0.3303, 0.6685, 0.6177], ["Ca", 0.136, 0.1292, 0.7602], ["Sc", 0.8315, 0.8305, 0.6435], ["O", 0.9411, 0.6349, 0.9197], ["O", 0.1644, 0.8429, 0.9624], ["O", 0.88, 0.6704, 0.7323], ["O", 0.1511, 0.9542, 0.8396], ["O", 0.6654, 0.3318, 0.9644], ["Sc", 0.4999, 0.6692, 0.6425], ["Ca", 0.6748, 0.4482, 0.8205], ["Ca", 0.8567, 0.6819, 0.8821], ["O", 0.1699, 0.3358, 0.6176], ["O", 0.0724, 0.3744, 0.8499], ["O", 0.8756, 0.9892, 0.8475], ["O", 0.4969, 0.4939, 0.9645], ["O", 0.8477, 0.3877, 0.8109], ["Sc", 0.2974, 0.6952, 0.7717], ["O", 0.366, 0.4055, 0.8563], ["Sc", 0.7588, 0.5111, 0.9415], ["O", 0.6477, 0.8575, 0.9104], ["Sc", 0.8639, 0.3335, 0.6937], ["Sc", 0.3175, 0.8576, 0.6463], ["Sc", 0.316, 0.3203, 0.9398], ["O", 0.1628, 0.6691, 0.6679], ["O", 0.4027, 0.2418, 0.9082], ["O", 0.4826, 0.8319, 0.6683], ["O", 0.3536, 0.6692, 0.9621]]}, "definitions": "The barrier for holes is the channel's valence edge less the insulator's, and that for electrons is the insulator's conduction edge less the channel's. By our own rule, the glass's valence edge passes over one filled level for every 20 anions, which in oxides usually puts it 0.2 to 0.7 eV under the highest, and with nitrogen can put it further. Its conduction edge passes over up to as many empty levels that are spread over fewer than ten atoms.", "notes_on_the_results": {"known_limit": "Against 12 measured cases on GaN and SiC, ten of this method's conduction edges were within about 0.8 eV, as often high as low. MgO's was about 3 eV too low, and that of an oxide of Al and Ti 1.5 eV too high. So a change in the barrier for electrons between insulators was no better than predicting none. "}, "run_times": ["r²SCAN and HSE06 on the channel's crystal (8 atoms): 8 s on 16 vCPUs (Intel Xeon).", "melt, quench and vibrations of the glass with PET-MAD, 6 runs (108 atoms): 1,747 to 2,456 s each on 4 vCPUs (AMD EPYC).", "r²SCAN relaxation of the glass in the DFT code, 6 runs (108 atoms): 150 to 743 s each on 16 vCPUs (AMD EPYC, Intel Xeon).", "levels of the glass in the DFT code, once with HSE06 and twice with dielectric-dependent PBE0, 6 runs (108 atoms): 341 to 473 s each on 16 vCPUs (AMD EPYC, Intel Xeon).", "melt and quench of the insulator on the channel with PET-MAD, 10 runs (279 atoms): 805 to 2,289 s each on 16 vCPUs (AMD EPYC, Intel Xeon).", "r²SCAN relaxation of the stack in the DFT code, 10 runs (375 atoms): 198 to 532 s each on 16 vCPUs (AMD EPYC, Intel Xeon)."]}